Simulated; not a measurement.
{"formula": "Sr2CaAl2As4", "space_group": "C2/m", "property": "Bader charges", "method": {"name": "r²SCAN+rVV10, with Bader's analysis of the density", "program": "our DFT code", "known_error": "In our tests on over 100 crystals, our DFT code's and VASP's mean charges of an element differed by 0.01 e in the median, and by about 0.3 e at most, in perchlorates, where our DFT code's match a calculation with all the electrons."}, "notes": ["Sites are numbered by element in the order of the structure's list, and are given only where an element's atoms differ by 0.05 e or more.", "A Bader charge is not an oxidation state: in a salt it's usually smaller, and in an alloy it also counts how the atoms share the space.", "Our own script averages the atoms' charges, and gives any maximum of the density on a bond between two like atoms of a non-metal or metalloid to those atoms."], "caution": "The crystal's structure or ground state is in some doubt; see the notes after the results.", "structure": {"cell": {"a": 15.612, "b": 4.059, "c": 7.527, "beta": 109.82}, "sites": [["Sr", "4i", 0.1222, 0, 0.5422], ["Ca", "2a", 0, 0, 0], ["Al", "4i", 0.3291, 0, 0.0195], ["As", "4i", 0.2133, 0, 0.1954], ["As", "4i", 0.4751, 0, 0.2601]], "relaxed_in": "r²SCAN+rVV10", "starting_structure": "a calculated one from the Alexandria database"}, "values": {"mean_charges_e": {"Sr": 1.44, "Ca": 1.41, "Al": 1.97, "As": -2.06}, "charges_of_unlike_sites_e": {"As1": -2.13, "As2": -1.98}, "mean_basin_volumes_Å3": {"Sr": 20.5, "Ca": 13.6, "Al": 7.8, "As": 38.6}}, "ground_state": {"method": "r²SCAN+rVV10", "program": "our DFT code", "energy_above_hull_meV_per_atom": 42, "magnetic_order": "none"}, "notes_on_the_results": {"notes": ["The remaining notes are on the crystal's structure and ground state.", "At its size, the gap in r²SCAN+rVV10 is typically 20 to 40% too narrow, by our tests, and can be under half the real one."]}, "run_times": {"this_property": ["Our DFT code, r²SCAN+rVV10 single point with Bader charges (9 atoms, 200 k-points): 13 s on 16 vCPUs (AMD EPYC)."]}}